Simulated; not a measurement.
{"formula": "AlN", "space_group": "P6_3mc", "property": "the electronic and static permittivities, Born charges and optical vibrations at Γ", "method": {"name": "the dielectric response, starting from the crystal as relaxed in PBE0", "program": "our DFT code", "run_in": "PBE0", "as_run": ["Our DFT code calculated the response to a field and the vibrations at Γ by perturbation theory in PBE0, for the relaxed crystal."], "by_quantity": ["birefringence: PBE0, of the electrons alone, at long wavelengths; in size", "refractive index: PBE0, of the electrons alone, at long wavelengths"], "in_general": "Perturbation theory gives the electronic permittivity and, except in most magnets, the Born charges. Where it can't take the ground state's functional, another stands in. Harmonic vibrations give the ions' part. Against measurements, r²SCAN's electronic permittivity was typically 5% off (HSE06's 2%), at worst 31% high or 66% low, and the top frequency 3%. Across 120 crystals, r²SCAN's static permittivity was typically 4% off below 20, and 21% above. Our DFT code gives the electrons' response and force constants. A repeat uses VASP. Our own scripts take slopes where runs give only forces or Berry phases, impose symmetry and sum rules, find the modes, and apply Gonze and Lee's formulas."}, "notes": ["Our DFT code calculated the response to a field and the vibrations at Γ by perturbation theory in PBE0, for the relaxed crystal."], "structure": {"cell": {"a": 3.105, "c": 4.967}, "sites": [["Al", "2b", "1/3", "2/3", 0], ["N", "2b", "1/3", "2/3", 0.3821]], "relaxed_in": "PBE0", "starting_structure": "a measured one from the Crystallography Open Database"}, "values": {"electronic_permittivity": 4.13, "static_permittivity": 8.1, "refractive_index": 2.031, "birefringence": 0.043, "lowest_optical_vibration_at_Γ_in_cm⁻¹": 249, "highest_vibration_at_Γ_without_the_longitudinal_shift_in_cm⁻¹": 746, "highest_vibration_at_Γ_with_the_longitudinal_shift_in_cm⁻¹": 932}, "notes_on_the_results": {"notes": ["Electronic permittivity ε∞, with the ions held: 4.07 in the plane of a and b and 4.24 along c, with a mean of 4.13. Well below the gap and above the vibrations, the mean gives a refractive index of 2.031, and the birefringence is 0.043, with the higher index for a field along c.", "Born charges in e, as means over directions: Al +2.59, N −2.59. For a shift and a field along c they are +2.69 and −2.69.", "Static permittivity, with the ions free and the cell held: 7.67 in the plane of a and b and 9.09 along c, with a mean of 8.14. Of the 4.02 that the ions add to the mean, 2.40 comes from the vibration at 679 cm⁻¹ (kinetic energy 66% N and 34% Al) and 1.62 from that at 620 cm⁻¹ (66% N and 34% Al). The polar vibrations' mean frequency, weighted by what each adds and taken over inverse squares, is 653 cm⁻¹.", "Optical vibrations at Γ, without the longitudinal shift, in cm⁻¹: 249 (×2), 559, 620*, 666 (×2), 679* (×2), 746. Those marked * are infrared-active. The lowest one's kinetic energy is 71% Al and 29% N, and the highest one's 100% N. With the field that a long polar wave brings, the highest frequency in any direction is 932 cm⁻¹, and that vibration's kinetic energy is 66% N and 34% Al."]}, "run_times": {"this_calculation": ["Our DFT code, PBE0 DFPT Γ-point phonons with their ground state (4 atoms, 320 k-points): 89 s on 16 vCPUs (Intel Xeon).", "Our DFT code, PBE0 single point (4 atoms, 75 k-points): 2 s on 16 vCPUs (Intel Xeon).", "Our DFT code, PBE0 DFPT permittivity and Born charges with their ground state, 2 runs (4 atoms): 6 s (75 k-points) and 2.8 min (320 k-points) on 16 vCPUs (Intel Xeon).", "Together these used 70 vCPU-minutes."]}}